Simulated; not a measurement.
{"formula": "Li2BaZrS4", "space_group": "I-42m", "property": "refractive index and optical absorption", "method": {"name": "r²SCAN by independent particles, moved to HSE06's gap, without excitons, local fields, phonons or spin–orbit coupling", "program": "dft", "known_error": "In our tests on 54 crystals with direct gaps over 1.2 eV, it missed the refractive index measured below the gap by 3% on average, while Abbe numbers were about a quarter too high, and absorption near the edge was often only half the measured."}, "notes": ["The onsets share the error of HSE06's gap. In our tests on 150 semiconductors to which it gave 1 to 4 eV, HSE06 missed the measured gap by 0.3 eV on average, and was up to about 1 eV too narrow in ionic ones.", "Coordinates of k are in the reciprocal axes of the conventional cell.", "The remaining notes are on the crystal's structure and ground state.", "The gap in r²SCAN is typically 20 to 30% too narrow, by our tests."], "values": {"refractive_index_at_long_wavelengths": 2.19, "electronic_permittivity": 4.82, "refractive_index_at_589_nm": 2.3, "refractive_index_at_589_nm_by_polarisation": {"across c": 2.29, "along c": 2.31}, "birefringence_at_long_wavelengths": 0.017, "birefringence_at_589_nm": 0.022, "abbe_number": 16, "onset_of_direct_absorption_at_1_per_μm_eV": 3.92, "onset_above_band_gap_eV": 0.3, "onset_of_direct_absorption_at_10_per_μm_eV": 4.18, "direct_absorption_at_589_nm_per_μm": 0, "efficiency_of_an_ideal_solar_cell_0.5_μm_thick_by_direct_absorption_percent": 0.1}, "structure": {"cell": {"a": 6.81, "c": 8.341}, "sites": [["Li", "4d", 0, 0.5, 0.25], ["Ba", "2a", 0, 0, 0], ["Zr", "2b", 0, 0, 0.5], ["S", "8i", 0.2032, 0.2032, 0.3305]], "relaxed_in": "r²SCAN", "starting_structure": "a calculated one from the Alexandria database"}, "ground_state": {"method": "r²SCAN", "program": "dft", "energy_above_hull_meV_per_atom": 66, "magnetic_order": "none"}, "notes_on_the_results": {"notes": ["Every transition is moved up by 0.59 eV, which makes the least direct gap 3.81 eV, as in HSE06. The band gap in HSE06 is 3.62 eV, and without phonons nothing is absorbed between the two.", "The transition across r²SCAN's least direct gap, at a point near k = (0.14, 0, 1), is weak: its Kane energy 2|p|²/m is 0.10 eV, as a mean over polarisations (0.05 across c and 0.21 along c). The first transition at that point whose mean Kane energy is 1 eV or more lies 0.95 eV higher.", "Some polarisation reaches 1 per μm at 3.84 eV, and at 4.07 eV all of them do, a spread of 0.23 eV. By axis, it is first reached at 4.07 eV across c and 3.84 eV along c.", "Up to 11 eV, the mean ε₂, smoothed by 0.1 eV, has peaks of 9.2 at 5.7 eV and 5.0 at 7.6 eV."]}, "run_times": {"this_property": ["HSE06 single point with band energies (8 atoms, 3×3×3 k-mesh, bands at 6 k-points): 14 s on 16 vCPUs (Intel Xeon).", "r²SCAN single point with independent-particle optics (8 atoms, 5×5×5 k-mesh, 73 bands, k·p interpolation between the k-points): 30 s on 4 vCPUs (Intel Xeon).", "r²SCAN single point with independent-particle optics (8 atoms, 5×5×5 k-mesh, 1 k-point for the optics, 27 empty bands): 11 s on 4 vCPUs (Intel Xeon).", "Together these used 6.5 vCPU-minutes."]}}